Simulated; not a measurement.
{"formula": "Ag2MnSbSe4", "space_group": "Pmn2_1", "property": "Bader charges", "method": {"name": "r²SCAN+rVV10, with Bader's analysis of the density", "program": "our DFT code", "known_error": "In our tests on over 100 crystals, our DFT code's and VASP's mean charges of an element differed by 0.01 e in the median, and by about 0.3 e at most, in perchlorates, where our DFT code's match a calculation with all the electrons."}, "notes": ["A Bader charge is not an oxidation state: in a salt it's usually smaller, and in an alloy it also counts how the atoms share the space.", "Our own script averages the atoms' charges, and gives any maximum of the density on a bond between two like atoms of a non-metal or metalloid to those atoms.", "Electrons between the atoms, as in an electride, count as an atom's unless the density has a maximum there.", "The values leave out spin–orbit coupling.", "The remaining notes are on the crystal's structure and ground state.", "r²SCAN+rVV10 can give a metal moments that are too large, or that the real one lacks, and can choose the wrong order."], "caution": "The crystal's structure or ground state is in some doubt; see the notes after the results.", "structure": {"cell": {"a": 8.571, "b": 7.302, "c": 6.894}, "sites": [["Ag", "4b", 0.2493, 0.1861, 0], ["Mn", "2a", 0, 0.332, 0.5081], ["Sb", "2a", 0, 0.6841, 0.0139], ["Se", "2a", 0, 0.3496, 0.1436], ["Se", "2a", 0, 0.6512, 0.6351], ["Se", "4b", 0.2289, 0.1574, 0.6227]], "relaxed_in": "r²SCAN+rVV10", "starting_structure": "a calculated one from the Alexandria database"}, "values": {"mean_charges_e": {"Ag": 0.33, "Mn": 1.1, "Sb": 1.04, "Se": -0.7}, "mean_basin_volumes_Å3": {"Ag": 23.5, "Mn": 15.1, "Sb": 26.2, "Se": 31.8}}, "ground_state": {"method": "r²SCAN+rVV10", "program": "our DFT code", "energy_above_hull_meV_per_atom": 106, "magnetic_order": "ferromagnetic"}, "notes_on_the_results": {"notes": ["The remaining notes are on the crystal's structure and ground state.", "The ground state's bands, in r²SCAN+rVV10, touch or overlap only slightly, and that functional can close a real gap."]}, "run_times": {"this_property": ["Our DFT code, r²SCAN+rVV10 single point with Bader charges (16 atoms, 216 k-points, spin-polarised): 3.0 min on 16 vCPUs (AMD EPYC)."]}}